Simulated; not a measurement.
{"formula": "RbNa2AlF6", "space_group": "P2_1/c", "property": "electric field gradients and quadrupole couplings", "method": {"name": "r²SCAN", "program": "dft", "known_error": "In our tests on 74 crystals, 83 quadrupole couplings of various elements lay typically 10% from the measured ones, and within 25% four times in five, though small ones can be far off."}, "notes": ["The gradients are for atoms at rest. Vzz is the tensor's principal value of largest size. A coupling is the size of eQVzz/h, for the isotope's tabulated quadrupole moment Q (Stone, IAEA, INDC(NDS)-0833, 2021). A site's number counts its element's sites in the structure's order.", "The remaining notes are on the crystal's structure and ground state.", "The gap of a halide in r²SCAN is typically 25 to 35% too narrow, by our tests."], "caution": "Some of these results are doubtful; see the notes after them.", "structure": {"cell": {"a": 5.777, "b": 5.788, "c": 10.024, "beta": 124.21}, "sites": [["Rb", "2a", 0, 0, 0], ["Na", "4e", 0.287, 0.0781, 0.7785], ["Al", "2d", 0.5, 0, 0.5], ["F", "4e", 0.1482, 0.0427, 0.3179], ["F", "4e", 0.3621, 0.6191, 0.1099], ["F", "4e", 0.4779, 0.212, 0.0589]], "relaxed_in": "r²SCAN", "starting_structure": "a calculated one from the Alexandria database"}, "values": {"sites": {"Rb": {"Vzz_1e21_V_per_m2": 4.19, "asymmetry": 0.05, "isotope": "87Rb", "quadrupole_coupling_size_MHz": 13.5, "highest_NQR_line_MHz": 6.77}, "Na": {"Vzz_1e21_V_per_m2": 0.75, "asymmetry": 0.73, "isotope": "23Na", "quadrupole_coupling_size_MHz": 1.89, "highest_NQR_line_MHz": 1.03}, "Al": {"Vzz_1e21_V_per_m2": -0.51, "asymmetry": 0.89, "Vzz_axis": "at 16° to its shortest bond (to F)", "isotope": "27Al", "quadrupole_coupling_size_MHz": 1.79, "highest_NQR_line_MHz": 0.483}, "F1": {"Vzz_1e21_V_per_m2": 5.85, "asymmetry": 0.32}, "F2": {"Vzz_1e21_V_per_m2": 5.26, "asymmetry": 0.2}, "F3": {"Vzz_1e21_V_per_m2": 5.89, "asymmetry": 0.01}}}, "ground_state": {"method": "r²SCAN", "program": "dft", "energy_above_hull_meV_per_atom": 70, "magnetic_order": "none"}, "notes_on_the_results": {"notes": ["By Löwdin's projections, Al's p orbital along the axis of Vzz holds 0.39 electrons, and the two across it 0.38 each on average. These counts move charge from anions to cations, so they compare only between sites with like neighbours, and to about 0.03 electron. In our tests an imbalance of under 0.2 electron followed the gradient poorly.", "Where the asymmetry is near 1, Vzz's sign and axis say little."]}, "run_times": {"this_property": ["r²SCAN single point with electric field gradients (20 atoms, 150 k-points): 8 s on 16 vCPUs (Intel Xeon).", "r²SCAN single point (20 atoms, 150 k-points): 7 s on 16 vCPUs (AMD EPYC).", "Together these used 4.0 vCPU-minutes."]}}